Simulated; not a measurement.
{"formula": "Li6Ru2O7", "space_group": "P-1", "property": "relaxed structure and formation energy", "method": {"name": "r²SCAN", "program": "dft", "known_error": "On oxides and halides in our tests, it missed measured formation enthalpies by 0.07 eV per atom and volumes by 1% on average. Its competing phases and elements may have used any of our builds. Put on one zero, their energies agreed within 0.13 meV per atom in nine of ten, but about one magnetic run in fifty ended in another state."}, "notes": ["A learned potential took the relaxation's first steps, and DFT finished it. No distortion of lower symmetry was looked for, except any that an order of spins or orbitals brings, so the crystal may be unstable against one.", "The hull is built from a list of measured and predicted phases of these elements, in the same method. Most of those were relaxed by a learned potential and then loosely by DFT, which in a few left the potential's cell as it was.", "In our tests the cohesive energies of 22 transition metals missed by 0.4 eV per atom on average, and a compound carries its elements' errors in proportion.", "A label such as Li1 counts that element's sites, in the structure's order.", "The formation energy is relative to bcc Li, hcp Ru and O₂ molecules.", "Our list of phases has no other structure of this formula, so none was compared.", "The calculation leaves out spin–orbit coupling, which is strong on Ru, and can change or remove the moments, and with them the order and any gap.", "r²SCAN can choose the wrong magnetic order, or give one to a crystal that really has none."], "caution": "Some of these results are doubtful; see the notes after them.", "structure": {"cell": {"a": 5.041, "b": 5.007, "c": 5.873, "alpha": 88.73, "beta": 72.63, "gamma": 79.23}, "sites": [["Li", "2i", 0.2676, 0.576, 0.4379], ["Li", "2i", 0.2852, 0.1307, 0.1728], ["Li", "2i", 0.3074, 0.14, 0.6804], ["Ru", "2i", 0.2349, 0.6326, 0.9357], ["O", "1a", 0, 0, 0], ["O", "2i", 0.0005, 0.5003, 0.2509], ["O", "2i", 0.467, 0.761, 0.6399], ["O", "2i", 0.4947, 0.7277, 0.1193]], "relaxed_in": "r²SCAN", "before_relaxation": {"source": "a calculated one from the Open Quantum Materials Database", "space_group": "P-1", "cell": {"a": 4.963, "b": 4.998, "c": 5.876, "alpha": 89.29, "beta": 73.05, "gamma": 81.41}, "sites": [["Li", "2i", 0.2782, 0.5784, 0.4338], ["Li", "2i", 0.285, 0.1239, 0.1736], ["Li", "2i", 0.3004, 0.1345, 0.6814], ["Ru", "2i", 0.2191, 0.6239, 0.9394], ["O", "1a", 0, 0, 0], ["O", "2i", 0.0013, 0.5018, 0.2651], ["O", "2i", 0.4659, 0.7601, 0.6423], ["O", "2i", 0.4912, 0.7286, 0.1157]]}}, "values": {"formation_energy_eV_per_atom": -1.758, "energy_above_hull_meV_per_atom": 23, "cohesive_energy_eV_per_atom": 4.55, "band_gap_eV": 0.05, "gap_is_direct": false, "least_direct_gap_eV": 0.35, "density_g_per_cm3": 4.25, "volume_Å3_per_atom": 9.26, "magnetic_order": "ferromagnetic", "kind_of_order_is_decided_in_this_method": false, "net_moment_μB_per_formula_unit": 4.0, "dimensions_of_bonding": 3, "is_polar": false, "nearest_neighbours_Å": {"Li–O": 1.91, "Ru–O": 1.95}, "neighbours": {"Li1 and Li3": "5 O at 1.91 to 2.24 Å [LiO₅ square pyramid]", "Li2": "5 O at 1.94 to 2.19 Å [LiO₅ square pyramid]", "Ru": "6 O at 1.95 to 2.05 Å [RuO₆ octahedron, angles 83 to 94°]", "O1": "2 Ru at 1.97 Å (180° apart) and 4 Li (2 at 2.19 and 2 at 2.24 Å)", "O2": "4 Li at 2.00 to 2.10 Å and 2 Ru at 2.04 and 2.05 Å", "O3": "5 Li at 1.91 to 2.09 Å and 1 Ru at 1.95 Å", "O4": "4 Li at 1.94 to 2.09 Å and 2 Ru at 2.02 and 2.05 Å"}, "shortest_distances_of_other_pairs_Å": {"Li–Li": 2.59, "Li–Ru": 2.79, "Ru–Ru": 2.83}, "lowest_mixture_of_other_formulas": [{"formula": "Li3RuO4", "space_group": "P2/c", "share_of_atoms": 0.853, "formation_energy_eV_per_atom": -1.808, "structure_is_from": "the Materials Project"}, {"formula": "Li2O", "space_group": "Fm-3m", "share_of_atoms": 0.12, "formation_energy_eV_per_atom": -1.982, "structure_is_from": "the Materials Project"}, {"formula": "Ru", "share_of_atoms": 0.027}], "energy_above_that_mixture_meV_per_atom": 23}, "notes_on_the_results": {"notes": ["Through their 5 O, Li1 and Li3 each share edges with 5 Li and 3 Ru, and corners with 7 Li (Li–O–Li 97 to 180°) and 2 Ru. Through its 5 O, Li2 shares edges with 4 Li and 4 Ru, and corners with 8 Li (Li–O–Li 97 to 180°) and 1 Ru. Through its 6 O, Ru shares edges with 10 Li and 2 Ru, and corners with 5 Li and 1 Ru (Ru–O–Ru 180°).", "The magnetic order is undecided, since the lowest states are too close to rank with confidence.", "The band gap is indirect, from a point near k = (0.04, 0.2, 0.42) to the zone-boundary point k = (0, 0.5, 0). Both edges of the gap belong to the minority spin. The least direct gap within one spin lies at the zone-boundary point k = (0, 0.5, −0.5). Here k is in the reciprocal axes of the conventional cell.", "Without a U, the gap in r²SCAN of a compound with moments on an open d shell can be several times too narrow."]}, "run_times": {"relaxation_and_ground_state": ["The learned potential PET-MAD, first guess at the structure, which DFT may not use (15 atoms): 16 s on 4 vCPUs (AMD EPYC).", "r²SCAN single point (15 atoms, 72 k-points, spin-polarised): 23 s on 4 vCPUs (Intel Xeon).", "r²SCAN single point, 38 runs: from 7 s (15 atoms, 250 k-points, spin-polarised, light settings) to 71 s (15 atoms, 700 k-points, spin-polarised) on 16 vCPUs, summing to 15 min.", "r²SCAN relaxation, 7 runs (spin-polarised): from 36 s (30 atoms, 72 k-points, 10 steps) to 2.9 min (30 atoms, 180 k-points, 11 steps) on 16 vCPUs (Intel Xeon), summing to 12 min.", "r²SCAN single point with band energies, 3 runs (15 atoms, 700 k-points, spin-polarised): from 48 s (bands at 60 k-points) to 2.0 min (bands at 871 k-points) on 16 vCPUs (Intel Xeon), summing to 3.9 min.", "Together these used 8.3 vCPU-hours."]}}